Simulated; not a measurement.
{"formula": "MnTaMoO6", "space_group": "P4_2nm", "property": "lattice thermal conductivity", "of": {"temperature_K": 600}, "method": {"name": "the phonons' Boltzmann equation with three-phonon, four-phonon and isotope scattering but none by spins, and wave-like tunnelling between branches, on forces from r²SCAN+U", "program": "The DFT code, phono3py 4.13 and FourPhonon 1.3, with our own scripts for the force constants", "known_error": "In our test of r²SCAN near 300 K on 7 crystals with such strongly damped phonons, it was typically a factor of 1.4 from the measured value, and mostly too low. None of those was a metal or a magnet, or held hydrogen."}, "notes": ["The crystal is taken as perfectly ordered, and any mixing of its elements on one kind of site, as in a solid solution, would usually lower the conductivity, and greatly if their masses differ widely.", "The conductivity is a mean over directions, for the perfect lattice as it is at 0 K, whether or not that survives to this temperature.", "The force constants were fitted to the forces in 40 randomly displaced supercells, with Born charges found by perturbation theory with PBEsol+U, on the crystal as relaxed in that, with a U of 3.9 eV on Mn and 4.38 eV on Mo.", "The forces are those of the antiferromagnetic state that was calculated, at 0 K. Heat that the spins carry is left out, and so is their scattering of phonons. That scattering would lower the lattice's part, above all where the spins are disordered. In our test at 300 K, MnF₂, MnO and MnTe, and NiO and Fe₂O₃ with a U, came out at 0.7 to 1.4 times their measured conductivities, but Cr₂O₃ at 3.4 times.", "The strongest bonds set the cubic forces' share, which says little of a loosely held atom.", "The carriers' medians are weighted by the heat that each mode carries, and that of the free path needn't be the product of the other two. These medians follow whichever modes still carry the heat, so more scattering can raise them.", "Branches are counted from the lowest at each wavevector.", "The phonons' mesh has 405 wavevectors, and a listed mode's share of the heat is that of all its equivalent wavevectors together. The modes nearest Γ also stand for the longer waves that the mesh misses, so their shares, and those of the lowest frequencies, depend on the mesh. The four-phonon rates are sampled at random, so the lifetime and share of a mode that is scattered mostly that way can be far off.", "Tunnelling between branches is in the conductivity, and is left out of the shares of the heat and of the medians.", "The heat capacity and the diffusivity too are the vibrations' alone.", "Wavevectors q are in the reciprocal axes of the conventional cell.", "The values leave out spin–orbit coupling.", "The remaining notes are on the crystal's structure and ground state.", "The gap in r²SCAN+U may be too narrow, but a U on Mo or W can also open a gap in a crystal that is really a metal.", "r²SCAN+U can choose the wrong magnetic order, or give one to a crystal that really has none."], "caution": "Some of these results are doubtful; see the notes after them.", "values": {"conductivity_W_per_m_K": 2.6, "conductivity_by_axis_W_per_m_K": {"a": 2.8, "b": 2.8, "c": 2.1}, "isotopically_pure_conductivity_W_per_m_K": 2.6, "conductivity_in_100_nm_grains_W_per_m_K": 2.3, "conductivity_by_axis_within_one_100_nm_grain_W_per_m_K": {"a": 2.5, "b": 2.5, "c": 1.9}, "frequency_below_which_heat_is_carried_in_100_nm_grains_cm-1": {"50%": 87, "90%": 263}, "percent_of_heat_by_the_lowest_three_branches_in_100_nm_grains": 49, "lattice_thermal_diffusivity_mm2_per_s": 0.78, "isochoric_heat_capacity_MJ_per_m3_K": 3.32, "heat_carriers": {"median_free_path_nm": 8.5, "median_speed_km_per_s": 3.0, "median_lifetime_ps": 2.2, "percent_of_heat_capacity_that_carries_half_the_heat": 0.73}, "frequency_below_which_heat_is_carried_cm-1": {"50%": 67, "90%": 242}, "percent_of_heat_by_frequency_cm-1": {"0 to 50": 38, "50 to 100": 29, "100 to 150": 13, "150 to 200": 6, "200 to 250": 4, "250 to 300": 4, "300 to 350": 1, "over 350": 4}, "percent_of_heat_by_branch": {"1": 23, "2": 14, "3": 19, "4": 9, "5": 10, "6": 3, "7 to 54": 22}, "modes_that_carry_the_most_heat": [{"branch": 3, "at": "q = (1/9, 0, 0)", "equivalent_wavevectors": 4, "frequency_cm-1": 47, "speed_km_per_s": 5.8, "lifetime_ps": 9.3, "percent_of_heat": 6.8}, {"branch": 1, "at": "q = (1/9, 0, 1/5)", "equivalent_wavevectors": 8, "frequency_cm-1": 34, "speed_km_per_s": 3.0, "lifetime_ps": 17, "percent_of_heat": 5.7}, {"branch": 1, "at": "q = (1/9, 0, 0)", "equivalent_wavevectors": 4, "frequency_cm-1": 27, "speed_km_per_s": 3.2, "lifetime_ps": 23, "percent_of_heat": 5.1}, {"branch": 2, "at": "q = (1/9, 0, 0)", "equivalent_wavevectors": 4, "frequency_cm-1": 39, "speed_km_per_s": 4.8, "lifetime_ps": 6.5, "percent_of_heat": 3.3}, {"branch": 3, "at": "q = (0, 0, 1/5)", "equivalent_wavevectors": 2, "frequency_cm-1": 47, "speed_km_per_s": 6.5, "lifetime_ps": 8.1, "percent_of_heat": 3.2}, {"branch": 4, "at": "q = (1/9, 0, 1/5)", "equivalent_wavevectors": 8, "frequency_cm-1": 66, "speed_km_per_s": 5.2, "lifetime_ps": 2.6, "percent_of_heat": 2.6}, {"branch": 2, "at": "q = (1/9, 0, 1/5)", "equivalent_wavevectors": 8, "frequency_cm-1": 45, "speed_km_per_s": 4.3, "lifetime_ps": 3.7, "percent_of_heat": 2.3}, {"branch": 5, "at": "q = (1/9, 1/9, 1/5)", "equivalent_wavevectors": 8, "frequency_cm-1": 88, "speed_km_per_s": 5.7, "lifetime_ps": 2.2, "percent_of_heat": 2.3}], "heat_capacity_weighted_anharmonic_linewidth_percent_of_frequency": 6.9, "cubic_forces_at_classical_thermal_displacements_percent_of_harmonic": 21, "four_phonon_percent_of_heat_carrying_phonons_scattering": 18, "tunnelling_percent_of_conductivity": 32}, "structure": {"cell": {"a": 4.704, "c": 9.413}, "sites": [["Mn", "2a", 0, 0, 0], ["Ta", "2a", 0, 0, 0.3401], ["Mo", "2a", 0, 0, 0.6674], ["O", "4c", 0.1888, 0.1888, 0.4999], ["O", "4c", 0.2076, 0.2076, 0.8238], ["O", "4c", 0.2142, 0.2142, 0.1812]], "relaxed_in": "r²SCAN+U (U = 1.7 eV on Mn and 2.7 eV on Mo)", "starting_structure": "a calculated one from the Alexandria database"}, "ground_state": {"method": "r²SCAN+U", "program": "dft", "energy_above_hull_meV_per_atom": 41, "magnetic_order": "antiferromagnetic"}, "notes_on_the_results": {"notes": ["The conductivity would be 17% higher without four-phonon scattering, and unchanged in the relaxation-time approximation.", "Our own correction for the longest sound waves, which phono3py's mesh samples poorly, gives 11% of the conductivity.", "The grains' walls are taken to scatter every phonon. The conductivity in grains includes 0.83 W/(m K) of tunnelling, which was calculated again with the walls' scattering added to the modes' widths. The values by axis within one grain include tunnelling.", "Tunnelling isn't calculated again for the mean values without four-phonon scattering and with one isotope of each element, but is held at 0.83 W/(m K).", "By the fitted force constants, the lowest optical mode at Γ is 61 cm⁻¹, moving the atoms mostly perpendicular to c, with 74% of its kinetic energy on Ta and 19% on Mo; and the lowest mode of the waves that double the cell, at A, is 41 cm⁻¹, moving the atoms mostly perpendicular to c, with 67% of its kinetic energy on Ta, 18% on Mo and 11% on Mn. A mode can be low because its atoms are heavy, so these shares needn't show which atom is held most loosely. But a separate calculation by frozen waves gave 29 cm⁻¹ for the lowest mode of the waves that double the cell. So at least one of the two calculations is off there, and the conductivity may be too.", "At 600 K its phonons are strongly damped. Heat then also shifts their frequencies, which is left out, and can change the value by a third or more.", "A separate calculation of its harmonic spectrum, by frozen waves, found no imaginary mode at its own wavevectors."]}, "run_times": {"this_property": ["Drawing of randomly displaced supercells: 3 s on 4 vCPUs (Intel Xeon).", "r²SCAN+U single point, 44 runs (spin-polarised): from 55 s (108 atoms, 6 k-points) to 9.3 min (180 atoms, 12 k-points) on 16 vCPUs (AMD EPYC), summing to 1.8 h.", "PBEsol+U single point, 2 runs (36 atoms, 32 k-points, spin-polarised): 22 to 27 s each on 4 vCPUs (AMD EPYC).", "PBEsol+U single point (36 atoms, 100 k-points, spin-polarised): 20 s on 16 vCPUs (AMD EPYC).", "PBEsol+U search for the lowest filling of the orbitals (36 atoms, 9 k-points, spin-polarised, light settings): 1.7 min on 4 vCPUs (AMD EPYC).", "PBEsol+U relaxation (36 atoms, 32 k-points, spin-polarised, 8 steps): 23 s on 16 vCPUs (AMD EPYC).", "PBEsol+U single point with band energies, 4 runs (36 atoms, 100 k-points, spin-polarised): from 44 s (bands at 30 k-points) to 60 s (bands at 45 k-points) on 16 vCPUs (AMD EPYC), summing to 3.2 min.", "PBEsol+U DFPT permittivity and Born charges with their ground state (36 atoms, 75 k-points, further k-points of its own for the field's response, spin-polarised): 2.0 min on 16 vCPUs (AMD EPYC).", "phono3py and FourPhonon, phonon Boltzmann transport with three-phonon scattering and randomly sampled four-phonon processes, after a fit of force constants to given forces (18 atoms, 405 three-phonon q-points): 3.7 min on 16 vCPUs (AMD EPYC).", "Together these used 32 vCPU-hours."]}}